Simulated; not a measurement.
{"formula": "Cu3PS4", "space_group": "I-42m", "property": "lattice thermal conductivity", "of": {"temperature_K": 300}, "method": {"name": "the phonons' Boltzmann equation with three-phonon, four-phonon and isotope scattering, and wave-like tunnelling between branches, on forces from r²SCAN", "program": "The DFT code, phono3py 4.13 and FourPhonon 1.3, with our own scripts for the force constants", "known_error": "In our test of r²SCAN near 300 K on 44 crystals that are bonded in three dimensions, it lay typically 13% above single crystals' measured values and 50% above polycrystals', and one in ten was off by a factor of 2."}, "notes": ["The crystal is taken as perfectly ordered, and any mixing of its elements on one kind of site, as in a solid solution, would usually lower the conductivity, and greatly if their masses differ widely.", "The conductivity is a mean over directions, for the perfect lattice as it is at 0 K, whether or not that survives to this temperature.", "The force constants were fitted to the forces in 140 randomly displaced supercells, with Born charges found by perturbation theory with r²SCAN.", "The strongest bonds set the cubic forces' share, which says little of a loosely held atom.", "The carriers' medians are weighted by the heat that each mode carries, and that of the free path needn't be the product of the other two. These medians follow whichever modes still carry the heat, so more scattering can raise them.", "Branches are counted from the lowest at each wavevector.", "The phonons' mesh has 1,210 wavevectors, and a listed mode's share of the heat is that of all its equivalent wavevectors together. The modes nearest Γ also stand for the longer waves that the mesh misses, so their shares, and those of the lowest frequencies, depend on the mesh. The four-phonon rates are sampled at random, so the lifetime and share of a mode that is scattered mostly that way can be far off.", "Tunnelling between branches is in the conductivity, and is left out of the shares of the heat and of the medians.", "The grains' walls are taken to scatter every phonon. The values by axis within one grain have the bulk crystal's tunnelling.", "An element's sites are numbered in the order in which the structure lists them.", "Wavevectors q are in the reciprocal axes of the conventional cell.", "The remaining notes are on the crystal's structure and ground state.", "r²SCAN puts Cu's and Ag's filled d levels too high, so such a compound's gap is typically 0.6 to 1.1 eV too narrow, and can close."], "values": {"conductivity_W_per_m_K": 4.4, "conductivity_by_axis_W_per_m_K": {"a": 4.3, "b": 4.3, "c": 4.6}, "isotopically_pure_conductivity_W_per_m_K": 4.4, "conductivity_in_100_nm_grains_W_per_m_K": 2.2, "conductivity_by_axis_within_one_100_nm_grain_W_per_m_K": {"a": 2.3, "b": 2.3, "c": 2.1}, "frequency_below_which_heat_is_carried_in_100_nm_grains_cm-1": {"50%": 51, "90%": 90}, "percent_of_heat_by_the_lowest_three_branches_in_100_nm_grains": 87, "lattice_thermal_diffusivity_mm2_per_s": 2.1, "isochoric_heat_capacity_MJ_per_m3_K": 2.14, "heat_carriers": {"median_free_path_nm": 80, "median_speed_km_per_s": 2.8, "median_lifetime_ps": 29, "percent_of_heat_capacity_that_carries_half_the_heat": 0.32}, "frequency_below_which_heat_is_carried_cm-1": {"50%": 41, "90%": 69}, "percent_of_heat_by_frequency_cm-1": {"0 to 20": 8, "20 to 30": 16, "30 to 40": 22, "40 to 50": 22, "50 to 60": 12, "60 to 70": 10, "70 to 80": 3, "80 to 90": 1, "over 90": 5}, "percent_of_heat_by_branch": {"1": 33, "2": 32, "3": 28, "4": 0, "5": 1, "6": 1, "7 to 24": 4}, "modes_that_carry_the_most_heat": [{"branch": 3, "at": "q = (1/11, 0, 0)", "equivalent_wavevectors": 4, "frequency_cm-1": 31, "speed_km_per_s": 5.2, "lifetime_ps": 75, "percent_of_heat": 8.3}, {"branch": 3, "at": "q = (1/11, 0, 1/5)", "equivalent_wavevectors": 8, "frequency_cm-1": 50, "speed_km_per_s": 5.2, "lifetime_ps": 30, "percent_of_heat": 6.2}, {"branch": 1, "at": "q = (1/11, 0, 1/5)", "equivalent_wavevectors": 8, "frequency_cm-1": 21, "speed_km_per_s": 2.3, "lifetime_ps": 120, "percent_of_heat": 4.7}, {"branch": 3, "at": "q = (0, 0, 1/5)", "equivalent_wavevectors": 2, "frequency_cm-1": 35, "speed_km_per_s": 5.2, "lifetime_ps": 72, "percent_of_heat": 4.6}, {"branch": 2, "at": "q = (1/11, 0, 0)", "equivalent_wavevectors": 4, "frequency_cm-1": 20, "speed_km_per_s": 3.3, "lifetime_ps": 99, "percent_of_heat": 4.5}, {"branch": 1, "at": "q = (0, 0, 1/5)", "equivalent_wavevectors": 2, "frequency_cm-1": 22, "speed_km_per_s": 3.2, "lifetime_ps": 120, "percent_of_heat": 3.0}, {"branch": 2, "at": "q = (0, 0, 1/5)", "equivalent_wavevectors": 2, "frequency_cm-1": 22, "speed_km_per_s": 3.2, "lifetime_ps": 120, "percent_of_heat": 3.0}, {"branch": 3, "at": "q = (1/11, 1/11, 0)", "equivalent_wavevectors": 4, "frequency_cm-1": 47, "speed_km_per_s": 5.3, "lifetime_ps": 29, "percent_of_heat": 2.9}], "heat_capacity_weighted_anharmonic_linewidth_percent_of_frequency": 3.8, "cubic_forces_at_classical_thermal_displacements_percent_of_harmonic": 22, "four_phonon_percent_of_heat_carrying_phonons_scattering": 16, "tunnelling_percent_of_conductivity": 4}, "structure": {"cell": {"a": 5.188, "c": 10.201}, "sites": [["Cu", "2a", 0, 0, 0], ["Cu", "4d", 0, 0.5, 0.25], ["P", "2b", 0, 0, 0.5], ["S", "8i", 0.232, 0.232, 0.3805]], "relaxed_in": "r²SCAN", "starting_structure": "a calculated one from the Open Quantum Materials Database"}, "ground_state": {"method": "r²SCAN", "program": "dft", "energy_above_hull_meV_per_atom": 6, "magnetic_order": "none"}, "notes_on_the_results": {"notes": ["The conductivity would be 20% higher without four-phonon scattering, and unchanged in the relaxation-time approximation.", "Our own correction for the longest sound waves, which phono3py's mesh samples poorly, gives 19% of the conductivity.", "Tunnelling isn't calculated again for the mean values without four-phonon scattering, with one isotope of each element and in grains, but is held at 0.16 W/(m K).", "By the fitted force constants, the lowest optical mode at Γ is 74 cm⁻¹, moving the atoms mostly perpendicular to c, with 84% of its kinetic energy on Cu (46% on Cu1 and 38% on Cu2) and 16% on S; and the lowest mode of the waves that double the cell, at q = (1/2, 1/2, 0), is 64 cm⁻¹, moving the atoms mostly perpendicular to c, with 79% of its kinetic energy on Cu (79% on Cu2) and 21% on S.", "A separate calculation of its harmonic spectrum, by frozen waves, found no imaginary mode at its own wavevectors.", "The remaining notes are on the crystal's structure and ground state.", "The crystal lies 6 meV per atom above another structure of this formula, a measured one (COD 8104123) in space group Pmn2_1."]}, "run_times": {"this_property": ["Drawing of randomly displaced supercells: 1 s on 4 vCPUs (Intel Xeon).", "r²SCAN single point, 64 runs: from 9 s (40 atoms, 12 k-points) to 20 s (40 atoms, 16 k-points) on 16 vCPUs (AMD EPYC), summing to 14 min.", "r²SCAN single point, 80 runs: from 14 s (24 atoms, 16 k-points) to 31 s (32 atoms, 16 k-points) on 4 vCPUs (AMD EPYC), summing to 28 min.", "r²SCAN DFPT permittivity and Born charges with their ground state (8 atoms, 144 k-points, further k-points of its own for the field's response): 18 s on 16 vCPUs (AMD EPYC).", "phono3py and FourPhonon, phonon Boltzmann transport with three-phonon scattering and randomly sampled four-phonon processes, after a fit of force constants to given forces (8 atoms, 1,210 three-phonon q-points): 3.1 min on 16 vCPUs (AMD EPYC).", "Together these used 6.4 vCPU-hours."]}}